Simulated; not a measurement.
{"formula": "K2YAcSe4", "space_group": "P2/m", "property": "spin–orbit splittings at the band edges", "method": {"name": "r²SCAN with spin–orbit coupling", "program": "dft", "known_error": "In our tests on 11 semiconductors with no atom heavier than tellurium, r²SCAN's split-off energies were typically 5% under the measured ones (in Carrier and Wei, arXiv:cond-mat/0403409), while its gaps are usually too narrow, and its spin splittings have had only one test against measurement (Sakano et al., arXiv:1205.3005)."}, "notes": ["The bands, and so the gap, were made self-consistent with spin–orbit coupling, with no atom moved.", "The crystal has an inversion, which with time reversal keeps every level twofold, so no band's spins are split.", "Coordinates of k are in the reciprocal axes of the conventional cell.", "The remaining notes are on the crystal's structure and ground state.", "The gap in r²SCAN+rVV10 is typically 20 to 30% too narrow, by our tests.", "With spin–orbit coupling a gap in r²SCAN+rVV10 is usually too narrow, so it needn't be nearer the real one than the gap without."], "values": {"r²SCAN_gap_without_the_coupling_eV": 2.5, "r²SCAN_gap_with_the_coupling_eV": 2.36, "valence_top_at": "Γ", "conduction_bottom_at": "zone-boundary point k = (0.5, 0.5, −0.5)", "valence_split_off_energy_eV": 0.36, "valence_spin_splitting_meV": 0, "valence_spin_splitting_coefficient_α_eV_Å": 0, "conduction_spin_splitting_meV": 0, "conduction_spin_splitting_coefficient_α_eV_Å": 0}, "structure": {"cell": {"a": 7.579, "b": 4.365, "c": 7.981, "beta": 108.37}, "sites": [["K", "1a", 0, 0, 0], ["K", "1e", 0.5, 0.5, 0], ["Y", "1f", 0, 0.5, 0.5], ["Ac", "1g", 0.5, 0, 0.5], ["Se", "2m", 0.2208, 0, 0.7104], ["Se", "2n", 0.2422, 0.5, 0.2816]], "relaxed_in": "r²SCAN+rVV10", "starting_structure": "a calculated one from the Alexandria database"}, "ground_state": {"method": "r²SCAN+rVV10", "program": "dft", "energy_above_hull_meV_per_atom": 23, "magnetic_order": "none"}, "notes_on_the_results": {"notes": ["Without the coupling, the valence edge at Γ has three levels within 225 meV. With it, the second pair of levels there lies 169 meV lower than the first, and the third 485 meV lower. That fits one threefold level which the crystal field has split, with a split-off energy of 360 meV, though the levels' orbitals weren't examined.", "Without the coupling, the conduction edge isn't a threefold level that lies clear of the other bands, so it gets no split-off energy."]}, "run_times": {"this_property": ["r²SCAN single point, 2 runs (8 atoms): 8 s (36 k-points) and 15 s (144 k-points) on 4 vCPUs (AMD EPYC).", "r²SCAN single point with band energies, 2 runs (8 atoms, 36 k-points): 18 s (bands at 20 k-points) and 43 s (bands at 108 k-points) on 4 vCPUs (Intel Xeon).", "r²SCAN+SOC single point with band energies (8 atoms, 36 k-points, with a search for the band edges over many further k-points): 3.5 min on 16 vCPUs (Intel Xeon).", "Together these used 62 vCPU-minutes."]}}